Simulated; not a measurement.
{"formula": "KCa7Si3O12F3", "space_group": "P31c", "property": "electric field gradients and quadrupole couplings", "method": {"name": "r²SCAN", "program": "dft", "known_error": "In our tests on 74 crystals, 83 quadrupole couplings of various elements lay typically 10% from the measured ones, and within 25% four times in five, though small ones can be far off."}, "notes": ["The gradients are for atoms at rest. Vzz is the tensor's principal value of largest size. A coupling is the size of eQVzz/h, for the isotope's tabulated quadrupole moment Q (Stone, IAEA, INDC(NDS)-0833, 2021). A site's number counts its element's sites in the structure's order.", "The remaining notes are on the crystal's structure and ground state.", "The gap in r²SCAN is typically 20 to 30% too narrow, by our tests."], "caution": "Some of these results are doubtful; see the notes after them.", "structure": {"cell": {"a": 10.794, "c": 6.606}, "sites": [["K", "2b", "1/3", "2/3", -0.0007], ["Ca", "2a", 0, 0, 0.036], ["Ca", "6c", 0.0616, 0.5179, 0.6381], ["Ca", "6c", 0.1754, 0.8046, 0.316], ["Si", "6c", 0.1529, 0.8158, 0.8391], ["O", "6c", 0.0321, 0.8587, 0.7796], ["O", "6c", 0.0557, 0.3419, 0.9635], ["O", "6c", 0.0738, 0.6704, 0.9761], ["O", "6c", 0.2173, 0.7699, 0.6475], ["F", "6c", 0.1524, 0.5638, 0.3077]], "relaxed_in": "r²SCAN", "starting_structure": "a measured one from the Crystallography Open Database"}, "values": {"sites": {"K": {"Vzz_1e21_V_per_m2": -0.092, "asymmetry": 0.0, "Vzz_axis": "along c", "isotope": "39K", "quadrupole_coupling_size_MHz": 0.134, "highest_NQR_line_MHz": 0.067}, "Ca1": {"Vzz_1e21_V_per_m2": -3.85, "asymmetry": 0.0, "isotope": "43Ca", "quadrupole_coupling_size_MHz": 3.8, "highest_NQR_line_MHz": 0.814}, "Ca2": {"Vzz_1e21_V_per_m2": 3.36, "asymmetry": 0.98, "isotope": "43Ca", "quadrupole_coupling_size_MHz": 3.32, "highest_NQR_line_MHz": 0.638}, "Ca3": {"Vzz_1e21_V_per_m2": -3.36, "asymmetry": 0.49, "isotope": "43Ca", "quadrupole_coupling_size_MHz": 3.32, "highest_NQR_line_MHz": 0.693}, "Si": {"Vzz_1e21_V_per_m2": 1.06, "asymmetry": 0.35}, "O1": {"Vzz_1e21_V_per_m2": 4.18, "asymmetry": 0.17, "isotope": "17O", "quadrupole_coupling_size_MHz": 2.59, "highest_NQR_line_MHz": 0.772}, "O2": {"Vzz_1e21_V_per_m2": 2.92, "asymmetry": 0.47, "isotope": "17O", "quadrupole_coupling_size_MHz": 1.81, "highest_NQR_line_MHz": 0.522}, "O3": {"Vzz_1e21_V_per_m2": 3.05, "asymmetry": 0.91, "isotope": "17O", "quadrupole_coupling_size_MHz": 1.89, "highest_NQR_line_MHz": 0.507}, "O4": {"Vzz_1e21_V_per_m2": 4.05, "asymmetry": 0.31, "isotope": "17O", "quadrupole_coupling_size_MHz": 2.5, "highest_NQR_line_MHz": 0.738}, "F": {"Vzz_1e21_V_per_m2": 1.94, "asymmetry": 0.64}}}, "ground_state": {"method": "r²SCAN", "program": "dft", "energy_above_hull_meV_per_atom": 0, "magnetic_order": "none"}, "notes_on_the_results": {"notes": ["Where the asymmetry is near 1, Vzz's sign and axis say little."]}, "run_times": {"this_property": ["r²SCAN single point with electric field gradients (52 atoms, 81 k-points): 35 s on 16 vCPUs (AMD EPYC)."]}}